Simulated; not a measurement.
{"series": "Core levels after adsorption of the hydrides of group 15 on fluorinated monoclinic HfO₂(001), with 7.6 bridging F per nm²", "what_changes": "the element", "about": "These values are gathered from the members' own records, and the series may have further members that aren't given here. A pair of members is compared in the methods that have both. The methods disagree on it if two put it in opposite orders, each by more than any stated margin, and it's otherwise too close to tell if one is within that margin. Signs are counted likewise. A percentage is null where the mean size is within the margin. Agreement between methods doesn't show that they're right.", "quantities": [{"quantity": "shift of the named atom's line from the free molecule's, in eV", "methods_and_checks": ["Plane-wave PAW DFT in VASP 6.6.1, as the difference of total energies with and without a core hole, corrected on a surface for the hole's periodic images. Each functional takes the same structure, which r²SCAN+rVV10 in our DFT code relaxed, mostly from a learned potential's proposal. Each element's binding energies are tied to one measured line, so the functionals' agreement on their size shows little, and it's their changes between members that test them. The runs have a frozen core, and on our test molecules r²SCAN's 2p shifts of Al, Si, P and S were on average 6 to 7% larger than all-electron PySCF's, by up to 0.6 eV, and some metals' were off by as large a share or more. A small shift whose initial- and final-state parts nearly cancel can be off by a larger one. A member with unlike atoms of an element gives the sort that its note names. Unless the quantity names an element, that atom can be of another element from one member to the next, as the one that binds comes first. Outside metals each face has its own zero, its vacuum level, so a change of binding energy between faces includes that of their potentials, and spectra wouldn't show it as it stands. Members can differ in their site and coverage, and their own records have the known errors."], "members": [{"member": "NH3", "note": "1s of N in NH3, bonded to 3 H, and to Hf of the surface; counted from free NH3's N bonded to 3 H; its sort is unchecked against measurements", "r²SCAN": 0.75, "HSE06": 0.83, "PBEsol": 0.66}, {"member": "PH3", "note": "2p3/2 of P in PH3, bonded to 3 H, and to Hf of the surface; counted from free PH3's P bonded to 3 H; its sort is unchecked against measurements", "r²SCAN": 0.13, "HSE06": 0.19, "PBEsol": 0.03}, {"member": "AsH3", "note": "3d5/2 of As in AsH3, bonded to 3 H, and to Hf of the surface; counted from free AsH3's As bonded to 3 H; its sort is unchecked against measurements", "r²SCAN": -0.02, "HSE06": 0.04, "PBEsol": -0.1}], "agreement": {"margin": 0.1, "all methods": {"on_each_member's_sign": {"agree": 1, "disagree": 0, "too_close_to_tell": 2}, "on_each_pair's_order": {"agree": 3, "disagree": 0}}, "HSE06 against r²SCAN": {"on_each_member's_sign": {"agree": 2, "disagree": 0, "too_close_to_tell": 1}, "on_each_pair's_order": {"agree": 3, "disagree": 0}, "mean_difference": 0.0667, "mean_absolute_difference_as_percent_of_the_mean_size": 22.2, "mean_absolute_difference_in_changes_between_members_as_percent_of_their_mean_size": 2.6}, "PBEsol against r²SCAN": {"on_each_member's_sign": {"agree": 1, "disagree": 0, "too_close_to_tell": 2}, "on_each_pair's_order": {"agree": 3, "disagree": 0}, "mean_difference": -0.09, "mean_absolute_difference_as_percent_of_the_mean_size": 30.0, "mean_absolute_difference_in_changes_between_members_as_percent_of_their_mean_size": 2.6}}}, {"quantity": "shift from the substrate's own line, of a surface atom that the species has changed, in eV", "methods_and_checks": ["Plane-wave PAW DFT in VASP 6.6.1, as the difference of total energies with and without a core hole, corrected on a surface for the hole's periodic images. Each functional takes the same structure, which r²SCAN+rVV10 in our DFT code relaxed, mostly from a learned potential's proposal. Each element's binding energies are tied to one measured line, so the functionals' agreement on their size shows little, and it's their changes between members that test them. The runs have a frozen core, and on our test molecules r²SCAN's 2p shifts of Al, Si, P and S were on average 6 to 7% larger than all-electron PySCF's, by up to 0.6 eV, and some metals' were off by as large a share or more. A small shift whose initial- and final-state parts nearly cancel can be off by a larger one. A member with unlike atoms of an element gives the sort that its note names. Unless the quantity names an element, that atom can be of another element from one member to the next, as the one that binds comes first. Outside metals each face has its own zero, its vacuum level, so a change of binding energy between faces includes that of their potentials, and spectra wouldn't show it as it stands. Members can differ in their site and coverage, and their own records have the known errors."], "members": [{"member": "NH3", "note": "4f7/2 of surface Hf bonded to 4 O and 2 F, and to N of the species; its sort is unchecked against measurements", "r²SCAN": 0.05, "HSE06": 0.04, "PBEsol": 0.06}, {"member": "PH3", "note": "4f7/2 of surface Hf bonded to 4 O and 2 F, and to P of the species; its sort is unchecked against measurements", "r²SCAN": 0.01, "HSE06": 0.0, "PBEsol": 0.03}, {"member": "AsH3", "note": "4f7/2 of surface Hf bonded to 4 O and 2 F, and to As of the species; its sort is unchecked against measurements", "r²SCAN": 0.02, "HSE06": 0.01, "PBEsol": 0.03}], "agreement": {"margin": 0.1, "all methods": {"on_each_member's_sign": {"agree": 0, "disagree": 0, "too_close_to_tell": 3}, "on_each_pair's_order": {"agree": 0, "disagree": 0, "too_close_to_tell": 3}}, "HSE06 against r²SCAN": {"on_each_member's_sign": {"agree": 0, "disagree": 0, "too_close_to_tell": 3}, "on_each_pair's_order": {"agree": 0, "disagree": 0, "too_close_to_tell": 3}, "mean_difference": -0.01, "mean_absolute_difference_as_percent_of_the_mean_size": null, "mean_absolute_difference_in_changes_between_members_as_percent_of_their_mean_size": null}, "PBEsol against r²SCAN": {"on_each_member's_sign": {"agree": 0, "disagree": 0, "too_close_to_tell": 3}, "on_each_pair's_order": {"agree": 0, "disagree": 0, "too_close_to_tell": 3}, "mean_difference": 0.0133, "mean_absolute_difference_as_percent_of_the_mean_size": null, "mean_absolute_difference_in_changes_between_members_as_percent_of_their_mean_size": null}}}]}